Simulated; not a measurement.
{"formula": "Sr3Ca3SnS8", "space_group": "R-3m", "property": "refractive index and optical absorption", "method": {"name": "r²SCAN+rVV10 by independent particles, moved to HSE06's gap, without excitons, local fields, phonons or spin–orbit coupling", "program": "dft", "known_error": "In our tests on 54 crystals with direct gaps over 1.2 eV, it missed the refractive index measured below the gap by 3% on average, while Abbe numbers were about a quarter too high, and absorption near the edge was often only half the measured."}, "notes": ["The onsets share the error of HSE06's gap. In our tests on 150 semiconductors to which it gave 1 to 4 eV, HSE06 missed the measured gap by 0.3 eV on average, and was up to about 1 eV too narrow in ionic ones.", "The remaining notes are on the crystal's structure and ground state.", "The gap in r²SCAN+rVV10 is typically 20 to 30% too narrow, by our tests."], "caution": "Some of these results are doubtful; see the notes after them.", "values": {"refractive_index_at_long_wavelengths": 2.16, "electronic_permittivity": 4.67, "refractive_index_at_589_nm": 2.32, "refractive_index_at_589_nm_by_polarisation": {"across c": 2.32, "along c": 2.31}, "birefringence_at_long_wavelengths": 0.005, "birefringence_at_589_nm": 0.014, "abbe_number": null, "onset_of_direct_absorption_at_1_per_μm_eV": 2.18, "onset_above_band_gap_eV": 0.09, "onset_of_direct_absorption_at_10_per_μm_eV": 3.58, "direct_absorption_at_589_nm_per_μm": 0.34, "efficiency_of_an_ideal_solar_cell_0.5_μm_thick_by_direct_absorption_percent": 16.2}, "structure": {"cell": {"a": 8.135, "c": 20.4}, "sites": [["Sr", "9d", 0.5, 0, 0.5], ["Ca", "9e", 0.5, 0, 0], ["Sn", "3a", 0, 0, 0], ["S", "6c", 0, 0, 0.2545], ["S", "18h", 0.1533, 0.8467, 0.0721]], "relaxed_in": "r²SCAN+rVV10", "starting_structure": "a calculated one from the Alexandria database"}, "ground_state": {"method": "r²SCAN+rVV10", "program": "dft", "energy_above_hull_meV_per_atom": 38, "magnetic_order": "none"}, "notes_on_the_results": {"notes": ["Every transition is moved up by 0.65 eV, which makes the least direct gap 2.09 eV, as in HSE06. That is also its band gap.", "The transition across r²SCAN+rVV10's least direct gap, at Γ, is weak: its Kane energy 2|p|²/m is 0.99 eV, as a mean over polarisations (0.97 across c and 1.0 along c). That is summed over the 3 transitions within about 0.03 eV of the lowest. The first transition at that point whose mean Kane energy is 1 eV or more lies 1.10 eV higher.", "The polarisations' onsets lie close together: their spread, from where one reaches 1 per μm to where all do, is 0.02 eV.", "Up to 9 eV, the mean ε₂, smoothed, has peaks of 1.3 at 3.6 eV, 8.1 at 6.2 eV and 7.4 at 8.0 eV.", "Light of 589 nm lies above the direct gap, so the index there is the real part of a complex one, which we haven't tested and which can change fast with the wavelength. The mean index rises by 0.0645 from 656 to 486 nm, for an Abbe number of 20.4, which doesn't count, since the crystal absorbs at or near those wavelengths.", "Sunlight (AM1.5G) offers 12.7 mA/cm² above the band gap of 2.09 eV, of which a film 500 nm thick on a mirror, with no reflection at its front, absorbs 9.9. With only the radiative loss of a perfect absorber with that gap, a film's efficiency would be 16.2%."]}, "run_times": {"this_property": ["HSE06 single point with band energies (15 atoms, 50 k-points, bands at 2 k-points): 34 s on 16 vCPUs (AMD EPYC).", "r²SCAN+rVV10 single point with independent-particle optics, 2 runs (15 atoms, 50 k-points): 33 s (1 k-point for the optics, 53 empty bands) and 5.5 min (101 empty bands) on 4 vCPUs (AMD EPYC).", "Together these used 33 vCPU-minutes."]}}